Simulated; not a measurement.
{"formula": "NiVO4", "space_group": "Cm", "property": "magnetic ground state among collinear orders", "method": {"name": "r²SCAN+U (U = 2.4 eV on Ni and 1 eV on V)", "program": "dft", "known_error": "On oxides and halides with a U in our tests, it told rightly whether a magnet has a net moment or is an antiferromagnet in 158 of 184, missed measured ordered moments by 0.3 μB on average, and gave an order to 10 of 11 that really have none. Its competing phases and elements may have used one too. Put on one zero, their energies agreed within 0.13 meV per atom in nine of ten, but about one magnetic run in fifty ended in another state."}, "notes": ["The moments are spins alone, and a site's is that within a sphere whose radius is about 0.4 of its atom's shortest bond.", "A label such as Ni2 counts that element's sites, in the structure's order.", "In our tests on oxides, the gap in r²SCAN with a U missed measured ones by 0.5 eV on average, and was about as often too wide as too narrow."], "caution": "Some of these results are doubtful; see the notes after them.", "structure": {"cell": {"a": 8.667, "b": 6.354, "c": 5.606, "beta": 129.81}, "sites": [["Ni", "2a", 0, 0, 0], ["Ni", "2a", 0.4834, 0, 0.73], ["V", "2a", 0.0346, 0, 0.5371], ["V", "2a", 0.5175, 0, 0.2851], ["O", "2a", 0.2924, 0, 0.7937], ["O", "2a", 0.3066, 0, 0.2967], ["O", "2a", 0.6581, 0, 0.1639], ["O", "2a", 0.684, 0, 0.6812], ["O", "4b", 0.4872, 0.3123, 0.7264], ["O", "4b", 0.4887, 0.3053, 0.2503]], "relaxed_in": "r²SCAN+U (U = 2.4 eV on Ni and 1 eV on V)", "starting_structure": "a calculated one from the Alexandria database"}, "values": {"magnetic_order": "ferromagnetic", "kind_of_order_is_decided_in_this_method": true, "net_moment_μB_per_formula_unit": 1.0, "magnetisation_T": 0.2, "site_moments_μB": {"Ni2": 1.01, "Ni1": 1.15, "V2": 0.07, "V1": 0.12, "O2": -0.11, "O5": -0.09, "O4": -0.04, "O6": -0.04, "O3": -0.04}, "list_of_orders_from_another_structure_or_filling": [{"order": "parallel spins", "energy_meV_per_magnetic_atom": 0}, {"order": "spins opposed in 1/4 of the Ni–Ni pairs at 3.50 Å, half at 5.33 Å and half at 7.31 Å", "energy_meV_per_magnetic_atom": 40}, {"order": "spins opposed in 1/4 of the Ni–Ni pairs at 3.50 Å, half at 5.33 Å and 3/4 at 7.31 Å", "energy_meV_per_magnetic_atom": 40}, {"order": "spins opposed in half of the Ni–Ni pairs at 3.50 Å, all at 5.33 Å and half at 7.31 Å", "energy_meV_per_magnetic_atom": 67}, {"order": "spins opposed in all of the Ni–Ni pairs at 3.50 Å, none at 5.33 Å and all at 7.31 Å", "energy_meV_per_magnetic_atom": 133}]}, "ground_state": {"method": "r²SCAN+U", "program": "dft", "energy_above_hull_meV_per_atom": 136}, "notes_on_the_results": {"notes": ["By their coarse meshes of k-points, the list's energies can be several meV off.", "The runs in the list of orders had another structure, spin state or filling of the orbitals than the ground state, so their energies don't measure the coupling of its spins.", "The crystal's relaxation began in space group I4_1md with 12 atoms in the primitive cell, and didn't keep that symmetry.", "This is the lowest state found from eight collinear starts. The list's distances and energies, per Ni, are from rougher runs with fewer k-points, on the structure to which parallel spins first relaxed. With the two compared states relaxed and with the full k-points, the best other state lies 14.5 meV per Ni higher. The list leaves out further states, from +71 up.", "Parallel spins gain 74 meV per Ni by a distortion that changes the crystal's symmetry, to which an opposed order led, and the comparison allows for that.", "The electrons with a U may settle in several states, and this is the lowest that a search found in this cell."]}}